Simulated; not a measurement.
{"formula": "FePdPtZn", "space_group": "I-4m2", "property": "plasma frequency and Fermi velocity", "method": {"name": "r²SCAN", "program": "The DFT code and BoltzTraP2 26.3.1", "known_error": "In our tests on 28 metals, its plasma frequencies missed the measured ones by 13% in the median and were mostly too high, most of all in the magnets Fe and FeSn, at 1.7 and 2.6 times the measured."}, "notes": ["BoltzTraP2 interpolated the bands from 330 irreducible k-points. The sums over the Fermi surface are at 300 K, without spin–orbit coupling. The plasma frequency is Drude's, unscreened. All electrons are taken to have one mean free path λ, which isn't calculated. Correlations that make electrons heavier are left out.", "These are the figures of the magnetic order that is given, and can change much with that order.", "The remaining notes are on the crystal's structure and ground state.", "r²SCAN puts the magnetic metals Cr, Fe and Co too low in energy beside many of their compounds, so one that has been made can seem unstable, most of all where that element is among its competing phases.", "r²SCAN can give a metal moments that are too large, or that the real one lacks, and can choose the wrong order."], "structure": {"cell": {"a": 3.991, "c": 7.031}, "sites": [["Fe", "2a", 0, 0, 0], ["Pd", "2c", 0, 0.5, 0.25], ["Pt", "2d", 0, 0.5, 0.75], ["Zn", "2b", 0, 0, 0.5]], "relaxed_in": "r²SCAN", "starting_structure": "a calculated one from the Alexandria database"}, "values": {"plasma_frequency_eV": 5.51, "rms_fermi_velocity_1e5_m_per_s": 7.19, "resistivity_times_mean_free_path_1e-16_ohm_m2": 16.4, "lowest_plasma_frequency_eV": 4.94, "highest_plasma_frequency_eV": 6.5, "resistivity_times_mean_free_path_along_best_axis_1e-16_ohm_m2": 13.3, "resistivity_times_mean_free_path_along_worst_axis_1e-16_ohm_m2": 18.6, "spin_polarisation_of_current_percent": 89}, "ground_state": {"method": "r²SCAN", "program": "dft", "energy_above_hull_meV_per_atom": 44, "magnetic_order": "ferromagnetic"}, "notes_on_the_results": {"notes": ["The plasma frequency is 4.94 eV in the ab plane and 6.50 along c, with a root mean square of 5.51.", "The resistivity times λ is 18.6 × 10⁻¹⁶ Ω m² in the ab plane and 13.3 along c, with a harmonic mean of 16.4.", "The mean plasma frequency is 5.36 eV for the majority spin and 1.28 eV for the minority spin, which add in squares. In these sums the two spins have 0.10 and 0.22 states per eV and atom, with root-mean-square velocities of 12.4 and 2.02 × 10⁵ m/s. With one relaxation time, the current's spin polarisation is 89%, in favour of the majority spin.", "The remaining notes are on the crystal's structure and ground state.", "The crystal's relaxation began in space group F-43m with 4 atoms in the primitive cell, and didn't keep that symmetry."]}, "run_times": {"this_property": ["r²SCAN single point with band energies, 3 runs (4 atoms, 3,888 k-points, spin-polarised): from 10 s (bands at 163 k-points) to 22 s (bands at 330 k-points) on 16 vCPUs, summing to 53 s.", "BoltzTraP2, band interpolation and Boltzmann transport, 2 runs (4 atoms, 9 bands): 14 s (330 irreducible k-points) and 15 s (163 irreducible k-points) on 4 vCPUs (AMD EPYC).", "Together these used 16 vCPU-minutes."]}}